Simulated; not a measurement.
{"formula": "La3GdO4Cl4", "space_group": "Pmm2", "property": "effective masses", "method": {"name": "r²SCAN without spin–orbit coupling or phonons, as the bare bands' conductivity masses, averaged over each edge's carriers at 300 K", "program": "The DFT code and BoltzTraP2 26.3.1"}, "notes": ["A carrier's mass is the harmonic mean over directions.", "The distance to the next band is the least at one k-point, among the states within 0.1 eV of the edge.", "Spin–orbit coupling on its heavy atoms can change the masses markedly.", "The moments are held in their order, which a real crystal may have lost at 300 K. Another order, even of nearly the same energy, can halve or double a heavy mass.", "The remaining notes are on the crystal's structure and ground state.", "The gap in r²SCAN is typically 20 to 30% too narrow, by our tests.", "r²SCAN can choose the wrong magnetic order, or give one to a crystal that really has none."], "caution": "Some of these results are doubtful; see the notes after them.", "structure": {"cell": {"a": 4.074, "b": 8.146, "c": 6.911}, "sites": [["La", "1a", 0, 0, 0], ["La", "2h", 0.5, 0.2521, 0.3539], ["Gd", "1b", 0, 0.5, 0.0157], ["O", "1c", 0.5, 0, 0.1777], ["O", "1d", 0.5, 0.5, 0.1731], ["O", "2g", 0, 0.256, 0.1757], ["Cl", "1a", 0, 0, 0.5461], ["Cl", "1b", 0, 0.5, 0.553], ["Cl", "2h", 0.5, 0.2553, 0.8123]], "relaxed_in": "r²SCAN", "starting_structure": "a calculated one from the Materials Project"}, "values": {"electron_mass_mₑ": 4.4, "electron_masses_by_direction_mₑ": {"along b": 3.8, "along a": 3.9, "along c": 6.4}, "electron_density_of_states_mass_mₑ": 2.6, "effective_density_of_conduction_states_at_300_K_per_cm3": 1e+20, "distance_to_the_next_conduction_band_of_its_spin_eV": 0.03, "hole_mass_mₑ": 2.5, "hole_masses_by_direction_mₑ": {"along b": 2.2, "along a": 2.2, "along c": 3.6}, "hole_density_of_states_mass_mₑ": 4.4, "effective_density_of_valence_states_at_300_K_per_cm3": 2.3e+20, "distance_to_the_next_valence_band_of_its_spin_eV": 0.0}, "ground_state": {"method": "r²SCAN", "program": "dft", "energy_above_hull_meV_per_atom": 7, "magnetic_order": "antiferromagnetic", "kind_of_order_is_decided_in_this_method": false}, "notes_on_the_results": {"notes": ["HSE06 puts a band edge in another valley, so the masses may differ from these.", "The conduction bottom may be gadolinium's empty 4f level, as it chiefly was in 13 of the 29 crystals with Gd and a gap over 4 eV whose edges we analysed. The electrons' masses then depend strongly on where that level falls, and in one repeat a second code's was nearly three times as heavy.", "The magnetic cell is twice as large as the crystal's primitive cell. That folds the bands, so the next band can be the same one, brought from another wavevector.", "The remaining notes are on the crystal's structure and ground state.", "The magnetic order is undecided, since the lowest states are too close to rank with confidence.", "The gap depends on the order: in r²SCAN and on the same k-points, another state, with a net moment of 7.0 μB per formula unit, has a gap that is 0.11 eV narrower."], "on_the_method": {"known_error": "We have no test on magnets or on bands as narrow as its electrons', whose masses depend strongly on the functional, and whose real carriers often hop as small polarons."}}, "run_times": {"this_property": ["r²SCAN single point with band energies, 6 runs (24 atoms, 96 k-points, spin-polarised): from 60 s (bands at 30 k-points) to 11 min (bands at 262 k-points) on 16 vCPUs, summing to 20 min.", "BoltzTraP2, band interpolation and Boltzmann transport (24 atoms, 38 bands, 489 irreducible k-points): 18 s on 4 vCPUs (AMD EPYC).", "Together these used 5.4 vCPU-hours."]}}